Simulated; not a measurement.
{"formula": "CaMg4Pd", "space_group": "Pmma", "property": "relaxed structure and formation energy", "method": {"name": "r²SCAN", "program": "dft", "known_error": "On alloys and other crystals with few anions or none in our tests, it missed measured formation enthalpies by 0.05 eV per atom and volumes by 1.5% on average. Its competing phases and elements may have used any of our builds. Put on one zero, their energies agreed within 0.13 meV per atom in nine of ten, but about one magnetic run in fifty ended in another state."}, "notes": ["A learned potential took the relaxation's first steps, and DFT finished it. No distortion of lower symmetry was looked for, except any that an order of spins or orbitals brings, so the crystal may be unstable against one.", "The hull is built from a list of measured and predicted phases of these elements, in the same method. Most of those were relaxed by a learned potential and then loosely by DFT, which in a few left the potential's cell as it was.", "In our tests the cohesive energies of 22 transition metals missed by 0.4 eV per atom on average, and a compound carries its elements' errors in proportion.", "The states at the Fermi level are averaged over about 0.1 eV.", "A label such as Mg1 counts that element's sites, in the structure's order.", "The formation energy is relative to fcc Ca, hcp Mg and fcc Pd (ferromagnetic in r²SCAN, unlike the real metal; the moments lower that metal by about 10 meV per Pd atom).", "Our list of phases has no other structure of this formula, so none was compared."], "structure": {"cell": {"a": 8.812, "b": 4.195, "c": 7.623}, "sites": [["Ca", "2e", 0.25, 0, 0.4059], ["Mg", "2a", 0, 0, 0], ["Mg", "2f", 0.25, 0.5, 0.0433], ["Mg", "4j", 0.0651, 0.5, 0.6997], ["Pd", "2e", 0.25, 0, 0.8027]], "relaxed_in": "r²SCAN", "before_relaxation": {"source": "a calculated one from the Alexandria database", "space_group": "Pmma", "cell": {"a": 9.019, "b": 4.111, "c": 7.661}, "sites": [["Ca", "2e", 0.25, 0, 0.4061], ["Mg", "2a", 0, 0, 0], ["Mg", "2f", 0.25, 0.5, 0.0472], ["Mg", "4j", 0.0633, 0.5, 0.6977], ["Pd", "2e", 0.25, 0, 0.8046]]}}, "values": {"formation_energy_eV_per_atom": -0.326, "energy_above_hull_meV_per_atom": 11, "cohesive_energy_eV_per_atom": 2.5, "band_gap_eV": 0.0, "states_at_fermi_level_per_eV_per_atom": 0.48, "unenhanced_sommerfeld_coefficient_mJ_per_K2_per_mol_of_atoms": 1.13, "density_g_per_cm3": 2.87, "volume_Å3_per_atom": 23.48, "magnetic_order": "none", "dimensions_of_bonding": 3, "is_polar": false, "nearest_neighbours_Å": {"Mg–Pd": 2.67, "Ca–Pd": 3.02}, "neighbours": {"Ca": "1 Pd at 3.02 Å and 12 Mg (6 at 3.47, 4 at 3.57 and 2 at 3.80 Å)", "Mg1": "2 Pd at 2.67 Å (180° apart), 8 Mg (4 at 3.06 and 4 at 3.16 Å) and 2 Ca at 3.80 Å", "Mg2": "2 Pd at 2.79 Å, 8 Mg (4 at 3.06, 2 at 3.08 and 2 at 3.40 Å) and 2 Ca at 3.47 Å [distorted cuboctahedron]", "Mg3": "2 Pd at 2.77 Å (98° apart), 6 Mg at 3.08 to 3.40 Å and 4 Ca (2 at 3.47 and 2 at 3.57 Å)", "Pd": "8 Mg (2 at 2.67, 4 at 2.77 and 2 at 2.79 Å) and 1 Ca at 3.02 Å"}, "lowest_mixture_of_other_formulas": [{"formula": "Mg26Pd7", "space_group": "Fm-3", "share_of_atoms": 0.423, "formation_energy_eV_per_atom": -0.366, "structure_is_by_analogy": true}, {"formula": "CaMg2Pd", "space_group": "Cmcm", "share_of_atoms": 0.308, "formation_energy_eV_per_atom": -0.476, "structure_is_by_analogy": true}, {"formula": "CaMg2", "space_group": "P6_3/mmc", "share_of_atoms": 0.269, "formation_energy_eV_per_atom": -0.131, "structure_is_from": "the Materials Project"}], "energy_above_that_mixture_meV_per_atom": 11}, "notes_on_the_results": {"notes": ["The relaxed crystal is itself among the listed phases, one from Alexandria.", "No moments survive from a start with parallel spins."]}, "run_times": {"relaxation_and_ground_state": ["The learned potential PET-MAD, first guess at the structure, which DFT may not use (12 atoms): 16 s on 4 vCPUs (AMD EPYC).", "r²SCAN single point, 3 runs (12 atoms): from 14 s (108 k-points, light settings) to 28 s (32 k-points, spin-polarised) on 4 vCPUs (AMD EPYC), summing to 68 s.", "r²SCAN single point (12 atoms, 320 k-points): 9 s on 16 vCPUs (AMD EPYC).", "r²SCAN relaxation, 2 runs (12 atoms, 5 steps): 13 s (144 k-points) and 18 s (320 k-points) on 16 vCPUs (AMD EPYC).", "r²SCAN single point with band energies (12 atoms, 168 k-points, bands at 170 k-points): 12 s on 16 vCPUs (AMD EPYC).", "Together these used 19 vCPU-minutes."]}}